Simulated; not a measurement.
{"formula": "PdS", "space_group": "P4_2/m", "property": "point defect", "of": {"defect": "Se on S's site"}, "method": {"name": "HSE06 supercell at one k-point, with the atoms held where r²SCAN left them after a search in PBEsol, and corrected for its size", "program": "VASP 6.6.1, with our DFT code for the band gap and the permittivities, and pydefect 0.10.1 for the correction", "known_error": "This sort of defect wasn't checked systematically, but donors' levels deeper than 0.1 eV were 0.3 eV from measured ones on average, and anion vacancies' 0.5 eV."}, "notes": ["Charges from +2 to −2 were calculated, in a supercell of 64 atoms whose images lie 11.3 Å apart. There, at one mean-value k-point, away from Γ, VASP relaxed 13 defect structures with PBEsol, and then, with r²SCAN, the best at each charge that the defect held. A relaxation stops, often at its first step in the second functional, once it is predicted to gain under 4 meV more in the first or 8 meV in the second, and that gain is counted. One that runs out of steps may have up to 50 meV left. The size correction (after Kumagai and Oba) uses a static permittivity of 18 to 20 by axis, from our DFT code's perturbation theory with r²SCAN. That functional gives this crystal a direct gap of only 0.29 eV, so the permittivity is a rough one, from a coarse k-mesh that avoids the points of high symmetry.", "VASP then ran HSE06 on one of the defect's structures and on the perfect cell, with the atoms held. Those are the states that were stable in r²SCAN or might become so, and the hybrid hasn't tested any other charge. The valence-band top is the perfect cell's highest level, moved by r²SCAN's step from its k-point to the true top, and the gap of 0.9 eV is HSE06's by our DFT code.", "An electron that might trap itself beside it wasn't sought. Only the nearest neighbours are listed, so longer bonds may be left out."], "caution": "The crystal's structure or ground state is in some doubt; see the notes after the results.", "structure": {"cell": {"a": 6.474, "c": 6.636}, "sites": [["Pd", "2c", 0, 0.5, 0], ["Pd", "2e", 0, 0, 0.25], ["Pd", "4j", 0.4681, 0.2573, 0], ["S", "8k", 0.193, 0.3079, 0.2287]], "relaxed_in": "r²SCAN", "starting_structure": "a measured one from the Crystallography Open Database"}, "values": {"host_band_gap_eV": 0.85, "stable_charges": [0], "transition_levels": []}, "ground_state": {"method": "r²SCAN", "program": "our DFT code", "energy_above_hull_meV_per_atom": 0, "magnetic_order": "none"}, "notes_on_the_results": {"notes": ["The defect is neutral at every Fermi level, with no level found in the gap. No positive state was found to be stable in the gap. No negative state was found to be stable in the gap.", "Counting from the valence-band top, the study from r²SCAN's energies, in the same gap, has no level in the gap.", "At a charge of 0, it has 4 Pd at 2.42 to 2.45 Å, where S had 4 Pd at 2.33 to 2.36 Å.", "The remaining notes are on the crystal's structure and ground state.", "In r²SCAN, a gap as narrow as this crystal's is often half the real one, or less."]}, "run_times": {"this_property": ["Our DFT code, r²SCAN single point (16 atoms, 36 k-points): 7 s on 4 vCPUs (Intel Xeon 6975P-C).", "Our DFT code, HSE06 single point with band energies (16 atoms, 54 k-points, bands at 4 k-points): 82 s on 16 vCPUs (AMD EPYC).", "Our DFT code, HSE06 single point (16 atoms, 54 k-points): 77 s on 16 vCPUs (Intel Xeon).", "Our DFT code, r²SCAN single point with band energies (16 atoms, 5×5×5 k-mesh, bands at 4 k-points): 16 s on 4 vCPUs (Intel Xeon Platinum 8488C).", "Our DFT code, r²SCAN DFPT permittivity and Born charges with their ground state (16 atoms, 32 k-points): 11 min on 4 vCPUs (Intel Xeon Platinum 8488C).", "Our DFT code, r²SCAN DFPT Γ-point phonons with their ground state (16 atoms, 32 k-points): 68 min on 4 vCPUs (Intel Xeon Platinum 8259CL).", "pydefect, finite-size charge corrections, 12 runs: 2 to 4 s each on 4 vCPUs, summing to 30 s.", "Its runs, timed or not, include those on the perfect crystal, and the semilocal search for the defect's structures."]}}